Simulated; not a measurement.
{"step": "O2* → 2 O*", "covered_by": "(MeCp)*, 3 in the cell, or 1.6 a nm²", "abbreviations": {"MeCp": "methylcyclopentadienyl, C6H7"}, "face": "Ir(211)", "about": "Part of a network of reactions for the thermal atomic layer deposition of Ir on itself. The slab was cut from the crystal at rev-vdW-DF2's lattice (a = 3.859 Å), and is 8.5 Å thick, with its lowest 50% of atoms held. It has (111) terraces three atoms wide, between (100) steps. In rev-vdW-DF2's tests of this slab with Cl, CO and an adatom, a finer k-mesh than the energies' moved an energy of adsorption by up to 0.008 eV (0.4%), a wider cell (where the site was the same) by 0.009 eV (0.5%), and more held layers by 0.02 eV (1.2%), where the percentages are of those energies' mean size.", "method": "Plane-wave PAW DFT in our DFT code. rev-vdW-DF2 made the structures and vibrations, from starts that learned potentials proposed, and r²SCAN+rVV10, optB88-vdW and RPBE are single points on those structures. optB88-vdW is close kin to rev-vdW-DF2, so their agreement shows little. RPBE has no dispersion, so it binds large fragments too weakly, to the slab and to each other. A star marks what is adsorbed. Energies are electronic, with no zero-point energy unless they say so. PET-MAD ran with D3 dispersion. The slab is Ir120, with its lowest 60 atoms held, in a cell of 1.82 nm² by 25 Å, with a dipole correction. Its k-mesh is 2×2 shifted for structures and 2×2 shifted for energies, which are extrapolated from a Gaussian smearing of 0.2 eV. Each energy had a search for lower electronic states. rev-vdW-DF2's also tested for a magnet, and the other methods have spin only where it found one. In a bond or a structure the slab's atoms are marked (s) and the layer's (l), and z is from the slab's highest atom under the layer alone. Atoms count as bonded within 1.22 times the sum of their covalent radii plus 0.1 Å, and hollows of different stacking aren't told apart. Wavenumbers are with the slab held still, so by the reduced mass the stretch of a bond to one of its atoms is too low, by up to about half where that atom is much the lighter. The layer is held still too, so the stretch of a heavy atom's bond to one of its light atoms can be several times too low. The layer's copies are spectators, and whatever the equation names is added to them. Every structure has that same count, which stay whole on the slab but are arranged anew, and its energy is taken against the layer alone, as its own search arranged it, which needn't be the lowest way. What is added can squeeze the spectators into the rest of a small cell, which can cost more than on a wide face at this coverage. Only a metal atom that is added, bare or in a complex, may bond to spectators, and not if one of its ligands is their like. Any other bond to one counts as another species, and so as another step. Whether such a layer would form, or last at a process's temperature, isn't tested here. Each reactant and product is at its lowest found, in a cell of its own with the whole layer. But O2* was sought by landing the free molecule, so a lower form may lie behind a barrier. A path may pass through such a form, and the values still count from the given one.", "the_layer_alone_in_rev-vdW-DF2": {"copies_by_their_bonds": {"C to 1 Ir (×5)": 2, "C to 1 Ir (×4)": 1}}, "search": "The learned potential PET-MAD began 18 scans and 40 guesses with the bonds half made, tried tops in 64 further arrangements of the spectators, and refined the lowest. DFT tried 4 of its lowest paths, and a lower one may exist. Moves between sites, of the spectators too, are taken to be faster than the step.", "known_errors": ["Against 15 barriers of small molecules on Ru, Rh, Ir and NiAl, derived from measurements (three are those of functionals that match molecular beams, one of them RPBE), the mean absolute error was 0.41 eV (46% of the mean size) in rev-vdW-DF2, 0.50 (55%) in r²SCAN+rVV10, 0.35 (39%) in optB88-vdW and 0.16 (18%) in RPBE. On average rev-vdW-DF2 put the 7 from the gas 0.56 eV (77%) too low, the 5 splittings on the surface 0.29 eV (31%) too low and the 3 recombinations 0.28 eV (22%) too high. In rev-vdW-DF2, 29 differences between them of over 0.2 eV (0.87 on average) were 58% off, and 86% had the right sign. So rev-vdW-DF2 missed our pass mark (0.2 eV and 25%, with differences under 50% off and 85% right in sign). RPBE met it. Trends between faces are barely tested. No measured case had a halogen, a precursor or a large ligand, or was on Mo or a silicide.", "That check is of clean faces. Among spectators only two values were checked, water's binding among O on Ru and CO's barrier to burning among O on Rh (with 0.44 of a layer, against the measured 0.5), and the mean absolute error was 0.18 eV (20% of the mean size) in rev-vdW-DF2, 0.33 (37%) in r²SCAN+rVV10, 0.18 (21%) in optB88-vdW and 0.27 (30%) in RPBE. These are too few for a pass.", "A lower arrangement may exist. A fragment that is no step's reactant has seldom had such a start.", "Of 161 random states and tops on covered faces, a search twice as long from another seed found one lower by over 0.1 eV for 29 (18%), by 1.12 eV at most, and only a higher one for 25. It found one for 1 of the 2 that had none.", "In 14 random cases with no spin in the narrower cells, VASP's r²SCAN+rVV10 gave the saddles' heights over their two ends within 0.008 eV of this program's on average (1.0% of their mean size), and 0.04 eV at worst."], "outcome": "In DFT a rough band between a minimum of the reactants and one of the products showed no saddle above both, so the top is the highest minimum on it.", "top_above_the_reactants_eV": {"covered": {"rev-vdW-DF2": 0.0, "r²SCAN+rVV10": 0.0, "optB88-vdW": 0.0, "RPBE": 0.0, "range": "0.00 eV, of values near zero (0.00 eV without RPBE)"}}, "top_above_the_free_molecule_eV": {"covered": {"rev-vdW-DF2": -2.66, "r²SCAN+rVV10": -2.61, "optB88-vdW": -2.69, "RPBE": -2.03, "range": "0.66 eV, 26% of their mean size (0.08 eV without RPBE)", "signs": "agree"}, "clean": {"rev-vdW-DF2": -2.56, "r²SCAN+rVV10": -2.49, "optB88-vdW": -2.58, "RPBE": -1.97}}, "top_above_the_products_eV": {"covered": {"rev-vdW-DF2": 2.63, "r²SCAN+rVV10": 2.82, "optB88-vdW": 2.64, "RPBE": 2.54, "range": "0.28 eV, 11% of their mean size (0.19 eV without RPBE)"}, "clean": {"rev-vdW-DF2": 2.7, "r²SCAN+rVV10": 2.94, "optB88-vdW": 2.7, "RPBE": 2.6}}, "reaction_energy_eV": {"covered": {"rev-vdW-DF2": -2.63, "r²SCAN+rVV10": -2.82, "optB88-vdW": -2.64, "RPBE": -2.54, "range": "0.28 eV, 11% of their mean size (0.19 eV without RPBE)", "signs": "agree"}}, "rise_of_the_top_from_the_clean_face_eV": {"rev-vdW-DF2": -0.1, "r²SCAN+rVV10": -0.13, "optB88-vdW": -0.11, "RPBE": -0.06, "range": "0.07 eV, of values near zero (0.03 eV without RPBE)", "signs": "agree"}, "rates": {"about": "By transition-state theory, at kT/h over the highest in free energy of the top and the two sides, with no tunnelling, diffusion or count of equivalent paths. Where two fragments meet, a constant is per site, and is to be multiplied by both coverages. The adsorbate's atoms vibrate harmonically on a rigid slab, with imaginary modes and those under 50 cm⁻¹ raised to that, which understates the entropy of what is loosely bound. They leave out the layer's own vibrations and the entropy of its arrangements.", "°C": [200, 300, 400], "forward": {"rev-vdW-DF2_zero_point_change_to_the_top_eV": 0.0, "rev-vdW-DF2_prefactor_over_the_top_at_300_°C_per_s": "1.0e+13", "log10_rate_constant_per_s": {"rev-vdW-DF2": [12.9, 13.0, 13.0], "r²SCAN+rVV10": [12.9, 13.0, 13.1], "optB88-vdW": [12.9, 13.0, 13.0], "RPBE": [12.9, 13.0, 13.0], "range": [0.0, 0.0, 0.1], "range_without_RPBE": [0.0, 0.0, 0.1]}}, "backward": {"rev-vdW-DF2_zero_point_change_to_the_top_eV": -0.02, "rev-vdW-DF2_prefactor_over_the_top_at_300_°C_per_s": "2.5e+13", "log10_rate_constant_per_s": {"rev-vdW-DF2": [-14.6, -9.6, -6.1], "r²SCAN+rVV10": [-16.5, -11.2, -7.5], "optB88-vdW": [-14.7, -9.7, -6.2], "RPBE": [-13.6, -8.8, -5.4], "range": [2.9, 2.4, 2.1], "range_without_RPBE": [1.9, 1.6, 1.4]}}, "from_the_gas": {"about": "Of an ideal gas that is trapped at every collision, and then either leaves or takes this step, on 15 sites a nm². It assumes a free way to where the path begins, which may be a ready hole in the layer, so the real chance may be orders of magnitude lower.", "collisions_per_site_and_s_at_10_Pa": [14000.0, 13000.0, 12000.0], "log10_chance_per_collision_if_the_way_in_is_free": {"rev-vdW-DF2": [0.0, 0.0, 0.0], "r²SCAN+rVV10": [0.0, 0.0, 0.0], "optB88-vdW": [0.0, 0.0, 0.0], "RPBE": [0.0, 0.0, 0.0], "range": [0.0, 0.0, 0.0], "range_without_RPBE": [0.0, 0.0, 0.0]}}}, "in_rev-vdW-DF2": {"apart": {"O2*": "O to 1 Ir (×2)", "O*": "O to 2 Ir"}, "along_the_path": {"before": {"eV_against_the_top_on_the_structures_mesh": 0.0, "parting_O1–O2_Å": 1.48, "bonded": "O to 1 Ir (×2)"}, "top": {"eV_against_the_top_on_the_structures_mesh": 0.0, "parting_O1–O2_Å": 1.48, "bonded": "O to 1 Ir (×2)"}, "after": {"eV_against_the_top_on_the_structures_mesh": -1.93, "parting_O1–O2_Å": 4.04, "bonded": "O to 2 Ir; O to 1 Ir"}}, "at_the_top": {"bonds_to_the_slab_Å": {"O1–Ir(s)": [1.93], "O2–Ir(s)": [1.92]}, "own_bonds_Å": {"O1–O2": 1.48}, "bader_charge_e": -0.81, "bader_charges_e": {"O1": -0.4, "O2": -0.42}, "work_function_eV": {"the_layer_alone": 4.12, "with_it": 4.28}, "wavenumbers_cm-1": "82 253 274 282 556 564", "to_the_nearest_spectators_Å": ["O2–H(l) 2.51", "O2–H(l) 3.76", "O1–H(l) 3.98"], "structure_Å": "O1 0.00 0.00 1.76; O2 -0.30 1.45 1.75; Ir(s) -0.32 -0.70 -0.01; Ir(s) -0.88 1.95 -0.02; H(l) -0.02 3.75 2.72; H(l) 2.45 4.01 1.90; H(l) -3.46 -1.71 2.70"}}, "notes": ["Some of the clean face's values are from a cell of another width."], "doubts": ["The barrier to getting through the layer from the gas has no estimate here, and may be what limits this step.", "Some of these results are doubtful; see the notes after them."], "notes_on_the_results": {"doubts": ["In rev-vdW-DF2 3 of 4 starts of O2* didn't stay as they were. The lowest of those became 2 O*, 1.24 eV below the given state, which may be short-lived."]}, "run_times": ["a search for a fragment's layers with the learned potential PET-MAD (224 atoms): 5,634 s on 16 vCPUs (AMD EPYC).", "anneals by molecular dynamics, and relaxations with a learned potential, and not DFT (159 atoms): 67 s on one shared H100.", "relaxations with a learned potential, and not DFT (159 atoms): 1 s on one shared H100.", "rev-vdW-DF2 relaxation of a slab in our DFT code, 4 runs (159 atoms): 487 to 920 s each on 16 vCPUs (AMD EPYC).", "rev-vdW-DF2 single point on a slab in our DFT code, with a search for lower electronic states, 4 runs (159 to 161 atoms): 77 to 524 s each on 16 vCPUs (AMD EPYC).", "a search for a fragment's poses with the learned potential PET-MAD (122 atoms): 337 s on 16 vCPUs (Intel Xeon).", "a search for a step's saddles with the learned potential PET-MAD, 2 runs (122 to 161 atoms): 939 to 1,762 s each on 16 vCPUs (AMD EPYC, Intel Xeon).", "a search for a fragment's poses among spectators with the learned potential PET-MAD (161 atoms): 462 s on 16 vCPUs (AMD EPYC).", "rev-vdW-DF2 search for a saddle and its ends in our DFT code, with the learned potential PET-MAD choosing the steps (161 atoms): 5,704 s on 16 vCPUs (AMD EPYC).", "r²SCAN+rVV10 single point on a slab in our DFT code, with a search for lower electronic states, 2 runs (159 to 161 atoms): 339 to 577 s each on 16 vCPUs (AMD EPYC, Intel Xeon).", "optB88-vdW single point on a slab in our DFT code, with a search for lower electronic states, 2 runs (159 to 161 atoms): 189 to 210 s each on 16 vCPUs (Intel Xeon).", "RPBE single point on a slab in our DFT code, with a search for lower electronic states, 2 runs (159 to 161 atoms): 82 to 138 s each on 16 vCPUs (AMD EPYC, Intel Xeon).", "rev-vdW-DF2 force constants of an adsorbate by finite differences in our DFT code (161 atoms): 787 s on 16 vCPUs (Intel Xeon)."]}